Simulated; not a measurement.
{"formula": "Mg2Pd4Zn3", "space_group": "C2/m", "property": "relaxed structure and formation energy", "method": {"name": "r²SCAN", "program": "dft", "known_error": "On alloys and other crystals with few anions or none in our tests, it missed measured formation enthalpies by 0.05 eV per atom and volumes by 1.5% on average. Its competing phases and elements may have used any of our builds. Put on one zero, their energies agreed within 0.13 meV per atom in nine of ten, but about one magnetic run in fifty ended in another state."}, "notes": ["A learned potential took the relaxation's first steps, and DFT finished it. No distortion of lower symmetry was looked for, except any that an order of spins or orbitals brings, so the crystal may be unstable against one.", "The hull is built from a list of measured and predicted phases of these elements, in the same method. Most of those were relaxed by a learned potential and then loosely by DFT, which in a few left the potential's cell as it was.", "In our tests the cohesive energies of 22 transition metals missed by 0.4 eV per atom on average, and a compound carries its elements' errors in proportion.", "The states at the Fermi level are averaged over about 0.1 eV.", "A label such as Pd1 counts that element's sites, in the structure's order.", "The formation energy is relative to hcp Mg, fcc Pd (ferromagnetic in r²SCAN, unlike the real metal; the moments lower that metal by about 10 meV per Pd atom) and hcp Zn.", "Our list of phases has no other structure of this formula, so none was compared."], "values": {"formation_energy_eV_per_atom": -0.579, "energy_above_hull_meV_per_atom": 36, "cohesive_energy_eV_per_atom": 3.27, "band_gap_eV": 0.0, "states_at_fermi_level_per_eV_per_atom": 0.27, "unenhanced_sommerfeld_coefficient_mJ_per_K2_per_mol_of_atoms": 0.63, "density_g_per_cm3": 8.4, "volume_Å3_per_atom": 14.72, "magnetic_order": "none", "dimensions_of_bonding": 3, "is_polar": false, "nearest_neighbours_Å": {"Zn–Zn": 2.54, "Pd–Zn": 2.62, "Mg–Pd": 2.65}, "neighbours": {"Mg": "7 Pd (4 at 2.65, 1 at 2.68 and 2 at 2.71 Å) and 5 Zn (1 at 2.83, 2 at 2.94 and 2 at 2.97 Å)", "Pd1": "6 Zn at 2.62 to 2.93 Å, 3 Mg (2 at 2.65 and 1 at 2.71 Å) and 3 Pd (1 at 2.80 and 2 at 2.99 Å)", "Pd2": "4 Mg (2 at 2.65, 1 at 2.68 and 1 at 2.71 Å), 4 Zn (2 at 2.65, 1 at 2.67 and 1 at 2.69 Å) and 4 Pd (2 at 2.96 and 2 at 2.99 Å)", "Zn1": "8 Pd (4 at 2.65 and 4 at 2.69 Å) and 4 Mg at 2.97 Å", "Zn2": "3 Zn (1 at 2.54 and 2 at 2.82 Å), 6 Pd at 2.62 to 2.93 Å and 3 Mg (1 at 2.83 and 2 at 2.94 Å)"}, "lowest_mixture_of_other_formulas": [{"formula": "MgPd2Zn", "space_group": "P4/mmm", "share_of_atoms": 0.5, "formation_energy_eV_per_atom": -0.67, "structure_is_from": "OQMD"}, {"formula": "MgPd4Zn3", "space_group": "P4/mmm", "share_of_atoms": 0.333, "formation_energy_eV_per_atom": -0.634, "structure_is_from": "Alexandria"}, {"formula": "Mg2PdZn3", "space_group": "R-3m", "share_of_atoms": 0.167, "formation_energy_eV_per_atom": -0.409, "structure_is_from": "Alexandria"}], "energy_above_that_mixture_meV_per_atom": 36}, "structure": {"cell": {"a": 7.863, "b": 4.157, "c": 8.169, "beta": 97.13}, "sites": [["Mg", "4i", 0.324, 0, 0.7801], ["Pd", "4i", 0.0158, 0, 0.3311], ["Pd", "4i", 0.3372, 0, 0.1091], ["Zn", "2a", 0, 0, 0], ["Zn", "4i", 0.3443, 0, 0.4369]], "relaxed_in": "r²SCAN", "before_relaxation": {"source": "a calculated one from the Alexandria database", "space_group": "C2/m", "cell": {"a": 7.984, "b": 4.222, "c": 8.198, "beta": 97.64}, "sites": [["Mg", "4i", 0.3231, 0, 0.7797], ["Pd", "4i", 0.0173, 0, 0.3309], ["Pd", "4i", 0.3373, 0, 0.1092], ["Zn", "2a", 0, 0, 0], ["Zn", "4i", 0.3452, 0, 0.4367]]}}, "notes_on_the_results": {"notes": ["No lower state came from starting with parallel spins."]}, "run_times": {"relaxation_and_ground_state": ["The learned potential PET-MAD, first guess at the structure, which DFT may not use (9 atoms): 10 s on 4 vCPUs (AMD EPYC).", "r²SCAN single point, 2 runs (9 atoms): 12 s (72 k-points, spin-polarised) and 13 s (288 k-points, light settings) on 4 vCPUs (AMD EPYC).", "r²SCAN single point, 3 runs (9 atoms): from 7 s (288 k-points, spin-polarised, light settings) to 13 s (640 k-points) on 16 vCPUs (AMD EPYC), summing to 28 s.", "r²SCAN relaxation, 2 runs (9 atoms): 14 s (300 k-points, 6 steps) and 19 s (640 k-points, 5 steps) on 16 vCPUs (AMD EPYC).", "r²SCAN single point with band energies (9 atoms, 360 k-points, bands at 465 k-points): 21 s on 16 vCPUs (AMD EPYC).", "Together these used 24 vCPU-minutes."]}}